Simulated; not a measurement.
{"formula": "LaCrGeO5", "space_group": "Pbam", "property": "band gap and magnetic moments under pressure", "method": {"name": "r²SCAN+U (U = 1 eV on Cr), from cells of slightly less and more volume with the shape and atoms relaxed, at 0 K", "program": "dft", "known_error": "In our tests of r²SCAN on nine mostly stiff crystals without moments, the gap's dE/d ln V was on average 1.0 eV from the measured one and its dE/dP 7 meV per GPa, though a soft crystal's error per GPa can be many times that, and those tests say nothing of a magnet's slopes."}, "notes": ["The remaining notes are on the crystal's structure and ground state.", "In our tests on oxides, the gap in r²SCAN with a U missed measured ones by 0.5 eV on average, and was about as often too wide as too narrow.", "r²SCAN+U can choose the wrong magnetic order, or give one to a crystal that really has none."], "caution": "The crystal's structure or ground state is in some doubt; see the notes after the results.", "structure": {"cell": {"a": 7.658, "b": 8.616, "c": 5.8}, "sites": [["La", "4g", 0.1476, 0.3249, 0], ["Cr", "4e", 0, 0, 0.2591], ["Ge", "4h", 0.1132, 0.6412, 0.5], ["O", "4f", 0, 0.5, 0.2949], ["O", "4g", 0.1573, 0.0499, 0], ["O", "4h", 0.168, 0.0729, 0.5], ["O", "8i", 0.0987, 0.7826, 0.2635]], "relaxed_in": "r²SCAN+U (U = 1 eV on Cr)", "starting_structure": "a guess, made by putting other elements into another crystal's structure, and relaxing or resizing it with learned potentials"}, "values": {"gap_slope_with_pressure_meV_per_GPa": 17.3, "gap_slope_with_log_volume_eV": -3.11, "least_direct_gap_slope_with_log_volume_eV": -3.12, "log_moment_slope_with_log_volume": 0.17, "hydrostatic_bulk_modulus_GPa": 180}, "ground_state": {"method": "r²SCAN+U", "program": "dft", "energy_above_hull_meV_per_atom": 0, "band_gap_eV": 2.8, "magnetic_order": "antiferromagnetic"}, "notes_on_the_results": {"notes": ["With 2% less and more volume (steps of 0.02 in ln V), and the shape and atoms relaxed, in the same magnetic order, the pressure changes by +3.75 and −3.45 GPa, which is a bulk modulus of 180 GPa. Each 1% of volume changes a by 0.43%, b by 0.26% and c by 0.30%.", "The r²SCAN+U gap changes by +63 meV when squeezed and by −62 meV when stretched, so dE/d ln V is −3.11 eV and dE/dP is 17.3 meV per GPa.", "The gap stays direct, so the least direct gap has nearly the same slope.", "The integral of the spin density's size, which is 0.39 μB per atom, changes by −0.33% when squeezed and by +0.35% when stretched, so d ln m/d ln V is 0.17.", "The remaining notes are on the crystal's structure and ground state.", "In rougher runs, whose k-points may differ, another magnetic order lies only 2.0 meV per Cr above the one that is given, and has a gap in r²SCAN+U that is about 0.4 eV wider."]}, "run_times": {"this_property": ["r²SCAN+U relaxation in a fixed cell, 6 runs (64 atoms, 72 k-points, spin-polarised): from 63 s (3 steps) to 2.6 min (6 steps) on 16 vCPUs (AMD EPYC), summing to 9.6 min.", "r²SCAN+U single point with band energies, 3 runs (64 atoms, 72 k-points, bands at 20 k-points, spin-polarised): 68 to 80 s each on 16 vCPUs (AMD EPYC), summing to 3.6 min.", "Together these used 3.5 vCPU-hours."]}}